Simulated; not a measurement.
{"formula": "CaYMo2O8", "space_group": "I-4", "property": "magnetic ground state among collinear orders", "method": {"name": "r²SCAN+U (U = 2.7 eV on Mo)", "program": "dft", "known_error": "On oxides and halides with a U in our tests, it told rightly whether a magnet has a net moment or is an antiferromagnet in 158 of 184, missed measured ordered moments by 0.3 μB on average, and gave an order to 10 of 11 that really have none. Its competing phases and elements may have used one too. Put on one zero, their energies agreed within 0.13 meV per atom in nine of ten, but about one magnetic run in fifty ended in another state."}, "notes": ["The moments are spins alone, and a site's is that within a sphere whose radius is about 0.4 of its atom's shortest bond. That holds only a third to three quarters of a 4d or 5d ion's spin.", "A label such as Mo2 counts that element's sites, in the structure's order.", "The gap in r²SCAN+U may be too narrow, but a U on Mo or W can also open a gap in a crystal that is really a metal.", "A U can give moments to a compound with one d electron that really has none, as it does the metal SrVO₃, and VO₂, whose ions really pair."], "caution": "Some of these results are doubtful; see the notes after them.", "values": {"magnetic_order": "antiferromagnetic", "kind_of_order_is_decided_in_this_method": true, "net_moment_μB_per_formula_unit": 0.0, "site_moments_μB": {"Mo2": [0.46, -0.46]}, "list_of_orders": [{"order": "the ground state's order (spins opposed in half of the Mo2–Mo2 pairs at 5.19 Å and half at 6.71 Å)", "energy_meV_per_magnetic_atom": -1.5}, {"order": "parallel spins", "energy_meV_per_magnetic_atom": 0}, {"order": "spins opposed in none of the Mo2–Mo2 pairs at 5.19 Å and all at 6.71 Å", "energy_meV_per_magnetic_atom": 0.3}, {"order": "spins opposed in all of the Mo2–Mo2 pairs at 5.19 Å and half at 6.71 Å", "energy_meV_per_magnetic_atom": 0.5}]}, "structure": {"cell": {"a": 5.195, "c": 11.231}, "sites": [["Ca", "2a", 0, 0, 0], ["Y", "2c", 0, 0.5, 0.25], ["Mo", "2b", 0, 0, 0.5], ["Mo", "2d", 0, 0.5, 0.75], ["O", "8g", 0.1589, 0.2414, 0.4148], ["O", "8g", 0.1729, 0.7568, 0.8311]], "relaxed_in": "r²SCAN+U (U = 2.7 eV on Mo)", "starting_structure": "a calculated one from the Alexandria database"}, "ground_state": {"method": "r²SCAN+U", "program": "dft", "energy_above_hull_meV_per_atom": 28}, "notes_on_the_results": {"notes": ["By their coarse meshes of k-points, the list's energies can be several meV off.", "Spins are opposed in half of the Mo2–Mo2 pairs at 5.19 Å and in half at 6.71 Å. The spins form alternating (101) layers, 4.7 Å apart.", "This is the lowest state found from five collinear starts. The list's distances and energies, per magnetic atom, are from rougher runs with fewer k-points, on the structure relaxed from parallel spins. With the full k-points, and relaxed only where that promised a gain, this state lies 1.5 meV per magnetic atom below parallel spins. Relaxing this order promised next to no gain, so its structure is the one to which the parallel start relaxed. The list leaves out the state without moments, which lies at +625. The atoms that count as magnetic here are half of the Mo.", "The electrons with a U may settle in several states, and this is the lowest that a search found in this cell."]}}